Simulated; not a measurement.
{"formula": "TiSi2", "space_group": "Fddd", "property": "relaxed structure and ground state", "method": {"name": "vdW-DF3-opt2", "program": "VASP 6.6.1", "in_general": "The crystal is relaxed with density functional theory in VASP, a plane-wave PAW code, using vdW-DF3-opt2, a nonlocal van der Waals functional, with spin. DFT starts from a learned potential's guess (PET-MAD or PET-OMat) where that lies near the starting structure, and from the starting structure too where the guess goes far. A few collinear magnetic orders are tried wherever a moment survives, and the relaxation keeps the starting symmetry unless such an order lowers it. All this is at 0 K, for perfectly ordered crystals, without zero-point energy, spin–orbit coupling or a Hubbard U. VASP gives the energies, forces and stresses, and our own optimiser moves the atoms and the cell, with the stress corrected for the finite cutoff."}, "structure": {"origin_choice": 2, "cell": {"a": 4.796, "b": 8.24, "c": 8.537}, "sites": [["Ti", "8a", 0.125, 0.125, 0.125], ["Si", "16f", 0.125, 0.4612, 0.125]], "relaxed_in": "vdW-DF3-opt2", "starting_structure": "a measured one from the Crystallography Open Database", "before_relaxation": {"space_group": "Fddd", "origin_choice": 2, "cell": {"a": 4.8, "b": 8.268, "c": 8.552}, "sites": [["Ti", "8a", 0.125, 0.125, 0.125], ["Si", "16f", 0.125, 0.4617, 0.125]]}}, "values": {"volume_Å3_per_atom": 14.06, "density_g_per_cm3": 4.1, "formation_energy_eV_per_atom": -0.563, "band_gap_eV": 0.0, "magnetic_order": "none"}, "measured": ["Measured at an unlisted temperature: a = 4.800 Å, b = 8.268 Å and c = 8.552 Å (Materials Research Society Symposia Proceedings 646 N4.3.1, 2001; COD 1532210). The relaxed volume is 0.6% smaller. In the measured cell, the relaxed fractional coordinates put every atom within 0.01 Å of its measured place."], "notes_on_the_results": {"notes": ["Relaxed TiSi₂: space group Fddd, 6 atoms in the primitive cell, 14.06 Å³ per atom, 4.10 g/cm³", "Neighbours: Ti has 10 Si (4 at 2.55, 4 at 2.75 and 2 at 2.77 Å) and 4 Ti at 3.20 Å. Si has 5 Si (2 at 2.53, 1 at 2.70 and 2 at 2.79 Å) and 5 Ti (2 at 2.55, 2 at 2.75 and 1 at 2.77 Å).", "Formation energy: −0.563 eV per atom, from ω-Ti (space group P6/mmm; vdW-DF3-opt2 puts this form 12 meV per atom lower than hcp Ti) and Si (space group Fd-3m).", "Magnetism: no moments. No lower state came from starting with parallel spins.", "Band gap (vdW-DF3-opt2): none, so it is a metal. The density of states at the Fermi level, averaged over about 0.1 eV, is 0.39 per eV per atom."]}, "run_times": {"this_calculation": ["VASP, vdW-DF3-opt2 single point, 4 runs (6 atoms): from 32 s (288 k-points, light settings) to 56 s (576 k-points) on 16 vCPUs, summing to 3.0 min.", "The learned potential PET-OMat, finite-difference Hessian to precondition DFT's relaxation, 2 runs (6 atoms): 9 s each on 4 vCPUs.", "VASP, vdW-DF3-opt2 relaxation, 2 runs (6 atoms): 1.8 min (240 k-points, 4 steps) and 2.3 min (576 k-points, 3 steps) on 16 vCPUs (Intel Xeon).", "VASP, vdW-DF3-opt2 single point with band energies (6 atoms, 8×8×8 k-mesh, bands at 223 k-points): 69 s on 16 vCPUs (AMD EPYC).", "Together these used 2.2 vCPU-hours."]}}